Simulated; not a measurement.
{"formula": "Bi4Te2O9Br2", "space_group": "P4mm", "property": "Bader charges", "method": {"name": "r²SCAN+rVV10, with Bader's analysis of the density", "program": "our DFT code", "known_error": "In our tests on over 100 crystals, our DFT code's and VASP's mean charges of an element differed by 0.01 e in the median, and by about 0.3 e at most, in perchlorates, where our DFT code's match a calculation with all the electrons."}, "notes": ["Sites are numbered by element in the order of the structure's list, and are given only where an element's atoms differ by 0.05 e or more.", "A Bader charge is not an oxidation state: in a salt it's usually smaller, and in an alloy it also counts how the atoms share the space.", "Our own script averages the atoms' charges, and gives any maximum of the density on a bond between two like atoms of a non-metal or metalloid to those atoms.", "The values leave out spin–orbit coupling.", "The remaining notes are on the crystal's structure and ground state.", "Without spin–orbit coupling, a wide gap in r²SCAN+rVV10 of an oxide of Bi is typically within about 10% of the measured edge of absorption.", "With spin–orbit coupling a gap in r²SCAN+rVV10 is usually too narrow, so it needn't be nearer the real one than the gap without."], "caution": "The crystal's structure or ground state is in some doubt; see the notes after the results.", "structure": {"cell": {"a": 5.498, "c": 9.34}, "sites": [["Bi", "1a", 0, 0, 0], ["Bi", "1b", 0.5, 0.5, 0.0147], ["Bi", "2c", 0.5, 0, 0.7402], ["Te", "1a", 0, 0, 0.4912], ["Te", "1b", 0.5, 0.5, 0.442], ["Br", "2c", 0.5, 0, 0.2028], ["O", "1a", 0, 0, 0.6902], ["O", "4d", 0.257, 0.257, 0.8843], ["O", "4d", 0.2697, 0.2697, 0.5369]], "relaxed_in": "r²SCAN+rVV10", "starting_structure": "a calculated one from the Materials Project"}, "values": {"mean_charges_e": {"Bi": 1.96, "Te": 2.36, "Br": -0.69, "O": -1.24}, "charges_of_unlike_sites_e": {"Bi1": 1.9, "Bi2": 1.87, "Bi3": 2.03, "Te1": 2.4, "Te2": 2.32}, "mean_basin_volumes_Å3": {"Bi": 17.8, "Te": 17.4, "Br": 32.1, "O": 12.5}}, "ground_state": {"method": "r²SCAN+rVV10", "program": "our DFT code", "energy_above_hull_meV_per_atom": 31, "magnetic_order": "none"}, "notes_on_the_results": {"notes": ["The remaining notes are on the crystal's structure and ground state.", "Learned potentials relaxed some other structures of this formula and put them higher, and DFT didn't calculate them, so one may still be lower."]}, "run_times": {"this_property": ["Our DFT code, r²SCAN+rVV10 single point with Bader charges (17 atoms, 128 k-points): 52 s on 4 vCPUs (Intel Xeon)."]}}